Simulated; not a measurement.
{"formula": "Li2O", "space_group": "Pnma", "property": "point defect", "of": {"defect": "Zn on Li's site", "site": ["Li", "4c", 0.141, 0.25, 0.5799]}, "method": {"name": "HSE06 supercell at one k-point, with the atoms held where r²SCAN left them after a search in PBEsol, and corrected for its size", "program": "VASP 6.6.1, with our DFT code for the band gap and the permittivities, and pydefect 0.10.1 for the correction", "known_error": "Twenty donors' levels were 0.13 eV from measured ones on average, but the eight deeper than 0.1 eV were 0.3 off and the worst 1.2."}, "notes": ["Each charge's spin was chosen at a k-point that splits degenerate levels, and in PBEsol unless another came close there, so a higher one may be the true one. Only the nearest neighbours are listed, so longer bonds may be left out.", "The remaining notes are on the crystal's structure and ground state.", "The gap in r²SCAN is typically 20 to 30% too narrow, by our tests."], "caution": "Some of these results are doubtful; see the notes after them.", "values": {"host_band_gap_eV": 7.49, "stable_charges": [1, -1, -2, -3], "transition_levels": [{"charges": "+1/-1", "above_valence_band_eV": 5.08, "below_conduction_band_eV": 2.41}, {"charges": "-1/-2", "above_valence_band_eV": 5.71, "below_conduction_band_eV": 1.78}, {"charges": "-2/-3", "above_valence_band_eV": 6.11, "below_conduction_band_eV": 1.38}]}, "structure": {"cell": {"a": 5.054, "b": 3.089, "c": 5.813}, "sites": [["Li", "4c", 0.011, 0.25, 0.159], ["Li", "4c", 0.141, 0.25, 0.5799], ["O", "4c", 0.2541, 0.25, 0.9005]], "relaxed_in": "r²SCAN", "starting_structure": "a calculated one from the Materials Cloud three-dimensional crystals database, as copied in the data set Massive Atomic Diversity"}, "ground_state": {"method": "r²SCAN", "program": "our DFT code", "energy_above_hull_meV_per_atom": 89, "magnetic_order": "none"}, "notes_on_the_results": {"notes": ["Charges from +1 to −3 were calculated, in a supercell of 96 atoms whose images lie 9.9 Å apart. There, at one mean-value k-point, away from Γ, VASP relaxed 22 defect structures with PBEsol, and then, with r²SCAN, the best at each charge that the defect held. A relaxation stops, often at its first step in the second functional, once it is predicted to gain under 4 meV more in the first or 8 meV in the second, and that gain is counted. One that runs out of steps may have up to 50 meV left. The size correction (after Kumagai and Oba) uses a static permittivity of 11.6 to 14.8 by axis. Of two sites it is on the one that is lowest at a charge of +1, by 0.11 eV in PBEsol. Its other charges were started only there, and on another site its levels may differ.", "VASP then ran HSE06 on five of the defect's structures and on the perfect cell, with the atoms held. Those are the states that were stable in r²SCAN or might become so, and the hybrid hasn't tested any other charge. The valence-band top is the perfect cell's highest level, moved by r²SCAN's step from its k-point to the true top, and the gap of 7.5 eV is HSE06's by our DFT code.", "As the Fermi level rises through the gap, the defect's charge goes from +1 to −1, then −2, then −3. (+1/−1) lies 5.08 eV above the valence-band top and 2.41 eV below the conduction-band bottom. It takes more than one electron at once (negative U), and there the charge 0 lies 0.39 eV higher. (−1/−2) lies 5.71 eV above the valence-band top and 1.78 eV below the conduction-band bottom. (−2/−3) lies 6.11 eV above the valence-band top and 1.38 eV below the conduction-band bottom.", "Counting from the valence-band top, the study from r²SCAN's energies, in the same gap, has (+1/−1) at 5.10 eV; (−1/−2) at 5.82 eV; (−2/−3) at 6.17 eV.", "At a charge of +1, it has 4 O at 1.94 to 2.00 Å and 5 Li at 2.42 to 2.51 Å, where Li had 4 O at 1.95 Å and 5 Li at 2.30 to 2.33 Å. At a charge of −1, it has 4 O at 2.25 to 2.65 Å and 8 Li at 2.34 to 2.62 Å, where Li had 4 O at 1.95 Å and 8 Li at 2.30 to 2.53 Å, and one O atom has moved 0.8 Å away from the defect's site. At a charge of −2, with one unpaired electron and 42% of the atoms' spin on one Zn and one Li, it has 1 O at 1.94 Å and 5 Li at 2.20 to 2.44 Å, where Li had 4 O at 1.95 Å and 5 Li at 2.30 to 2.33 Å (of which 3 O are now 2.68 to 2.97 Å away), and lies 1.0 Å off the site, and one O atom has moved 0.9 Å away from the defect's site. At a charge of −3, with two unpaired electrons and 31% of the atoms' spin on one Zn, it has 1 O at 1.94 Å and 5 Li at 2.17 to 2.47 Å, where Li had 4 O at 1.95 Å and 5 Li at 2.30 to 2.33 Å (of which 3 O are now 2.97 to 3.13 Å away), and lies 1.2 Å off the site, and one O atom has moved 1.1 Å away from the defect's site.", "HSE06 often makes so wide a gap too narrow, by a few tenths of an eV or, in the widest, by over 2 eV, so levels may lie further from one edge or both than is given, and one just inside the true gap may be missed.", "The remaining notes are on the crystal's structure and ground state.", "The crystal lies 89 meV per atom above another structure of this formula, a measured one (COD 4121514) in space group Fm-3m."]}, "run_times": {"this_property": ["Our DFT code, r²SCAN single point (12 atoms, 108 k-points): 5 s on 4 vCPUs (AMD EPYC).", "Our DFT code, HSE06 single point (12 atoms, 72 k-points): 8 s on 16 vCPUs (AMD EPYC).", "Our DFT code, r²SCAN single point with band energies (12 atoms, 250 k-points, bands at 4 k-points): 6 s on 4 vCPUs (AMD EPYC).", "Our DFT code, r²SCAN DFPT Γ-point phonons, permittivity and Born charges with their ground state (12 atoms, 108 k-points, further k-points of its own for the field's response): 8 s on 16 vCPUs (AMD EPYC).", "pydefect, finite-size charge corrections, 27 runs: 2 to 3 s each on 4 vCPUs, summing to 61 s.", "Its runs, timed or not, include those on the perfect crystal, and the semilocal search for the defect's structures."]}}